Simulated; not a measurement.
{"material": "amorphous Ge₃₁Ga₂₄Sb₁₀Te₃₅", "family": "selector and phase-change alloys", "design": {"base": "Te", "second": "Ga", "second_percent": 24, "third": "Sb", "third_percent": 10, "fourth": "Ge", "fourth_percent": 31}, "nominal_atomic_percent": {"Ga": 24.0, "Ge": 31.0, "Sb": 10.0, "Te": 35.0}, "method": "One cell of this glass, which learned potentials quenched from the melt and DFT then relaxed. One cell's values scatter about the glass's. The melts were cooled under a load, which was chosen to bring six trial glasses near their measured densities. So fast a quench leaves more disorder than a real glass has, and the composition may really crystallise or unmix. VASP then calculated the cells in r²SCAN+rVV10 at one k-point, without spin. A cell counts as relaxed if no force is over 0.15 eV/Å. A learned potential proposes how the ions follow a strain or a field, and directions in which it slides are pinned. That can leave one cell's modulus a fifth too high. The moduli are Voigt's averages, an upper bound. Neighbours are counted within 0.4 Å of the sum of their covalent radii but not across four-membered rings, and their means are over the atoms. The mean bond length averages each kind of bond's median. The formation energy is from the elements' crystals and molecules, whose runs had their own cutoff and k-meshes, with no correction. The electrons' responses are plain r²SCAN's. The spectrum is of independent electrons on a finer mesh, with the empty bands raised by HSE06's shift. Tauc's line is fitted where α is 100,000 to 400,000 per cm. The index is at 1550 nm, from that spectrum alone. The index leaves out the defects' absorption, below the Tauc gap or under 0.25 eV in r²SCAN. A nearly gapless cell's index can be a fifth from the others'.", "check_against_measurements": {"summary": "Against measurements on chalcogenide films and glasses, this method's mean error, and its root-mean-square error in a change, were: density 3% low and 4% (32 cases, and 1 with no value); Young's modulus 14% low and 20% (32 cases); index 7% high and 11% (18 cases); dielectric constant κ 4% high and 24% (8 cases, and 2 with no value); Tauc gap 22% low and 29% (27 cases). Over amorphous materials of all sorts, they were 1% high and 2% for 50 bond lengths, and 1% high and 13% for 53 coordination numbers. Between like materials the Tauc gap did no better than predicting no change. There were too few cases to judge dielectric constant κ. No formation energy or thermal conductivity was compared.", "properties": {"density": {"bar": "met", "least_change_taken_as_resolved": "10%"}, "Young's modulus": {"bar": "missed, with an error in a change of 20%, against a bar of 13% and 44% for predicting no change", "least_change_taken_as_resolved": "22%"}, "refractive index": {"bar": "missed, with an error in a change of 11%, against a bar of 3.5% and 22% for predicting no change", "least_change_taken_as_resolved": "13%"}, "mean bond length": {"bar": "missed, with an error in a change of 2.7% among films, against a bar of 2% and 22% for predicting no change", "least_change_taken_as_resolved": "4%"}, "mean coordination number": {"bar": "missed, with an error in a change of 13% (15% among films), against a bar of 10% and 69% for predicting no change", "least_change_taken_as_resolved": "17%"}}, "failed": {"Tauc gap, between like materials": "an error in a change of 29%, against a bar of 9% and 24% for predicting no change"}}, "atoms_in_the_cell": {"Ga": 24, "Ge": 31, "Sb": 10, "Te": 35}, "density_g_per_cm3": 5.483, "youngs_modulus_gpa": 44.625, "mean_coordination": 3.4, "mean_bond_length_angstrom": 2.627, "formation_energy_ev_per_atom": -0.052, "refractive_index": 4.257, "tauc_gap_ev": 0.569, "bulk_modulus_gpa": 29.379, "shear_modulus_gpa": 17.895, "hse06_gap_between_levels_at_gamma_ev": 0.314, "failures": ["It gave no response to a field. Its gap in r²SCAN is under 0.25 eV, which is too narrow for a finite field."], "structure_from_the_learned_potential": {"cubic_cell_side_angstrom": 14.261, "positions_angstrom": {"Ga": [[9.479, 2.287, 0.757], [10.265, 11.226, 13.296], [14.195, 10.34, 11.726], [3.326, 1.152, 0.318], [6.096, 10.66, 6.485], [7.114, 8.509, 6.933], [7.512, 3.696, 3.899], [7.13, 12.468, 10.564], [8.238, 0.032, 9.175], [11.451, 5.177, 0.178], [2.704, 5.097, 13.308], [4.551, 13.655, 8.496], [10.521, 14.021, 8.22], [8.229, 8.672, 12.682], [9.89, 6.796, 5.489], [3.988, 3.356, 7.89], [6.43, 4.731, 13.334], [2.714, 13.844, 2.126], [12.5, 4.337, 7.467], [7.964, 4.133, 8.24], [11.333, 3.895, 3.418], [10.737, 2.555, 10.75], [13.132, 8.433, 5.523], [6.382, 13.709, 2.739]], "Ge": [[5.887, 5.227, 4.925], [11.676, 4.579, 9.741], [0.963, 10.641, 7.809], [7.174, 2.466, 14.123], [3.566, 11.423, 12.957], [13.482, 6.618, 7.136], [3.699, 7.669, 2.077], [4.196, 10.113, 2.401], [6.754, 12.602, 0.554], [3.772, 6.349, 4.214], [2.589, 11.614, 1.028], [9.56, 5.718, 9.266], [10.846, 4.558, 5.697], [0.078, 11.037, 0.848], [1.146, 12.834, 9.024], [13.966, 0.661, 9.35], [5.693, 12.711, 12.62], [5.817, 4.891, 7.389], [1.747, 12.102, 11.41], [12.755, 14.091, 1.623], [1.528, 5.997, 6.79], [11.289, 7.085, 12.828], [1.454, 1.743, 10.801], [4.329, 10.949, 4.743], [3.315, 7.657, 6.336], [2.435, 9.924, 5.876], [7.649, 12.456, 6.138], [13.101, 5.917, 11.248], [6.145, 8.765, 13.854], [2.505, 7.479, 14.093], [13.812, 7.464, 9.437]], "Sb": [[6.809, 10.212, 1.693], [13.957, 2.094, 7.082], [0.272, 2.74, 0.981], [4.007, 8.856, 12.32], [11.699, 0.081, 10.565], [5.24, 1.052, 12.748], [2.941, 3.634, 1.222], [1.811, 4.558, 4.539], [4.232, 13.544, 4.26], [4.11, 1.546, 10.012]], "Te": [[4.638, 5.003, 11.52], [12.218, 9.341, 10.322], [10.734, 1.359, 2.923], [8.043, 2.484, 10.37], [8.596, 12.845, 3.801], [2.438, 13.968, 7.057], [8.982, 10.569, 11.017], [6.112, 2.114, 2.294], [1.912, 4.543, 8.869], [7.439, 7.375, 4.569], [9.196, 13.372, 0.024], [12.019, 0.325, 6.152], [0.534, 0.873, 3.177], [8.933, 2.795, 6.035], [12.899, 10.708, 6.775], [6.041, 6.573, 1.033], [1.783, 8.843, 9.615], [1.029, 8.787, 3.984], [12.864, 11.658, 2.876], [8.766, 6.16, 11.869], [1.259, 0.138, 12.894], [6.543, 0.432, 7.106], [13.327, 5.101, 2.124], [11.21, 8.251, 3.831], [0.043, 8.562, 13.944], [5.187, 11.202, 9.043], [9.698, 11.634, 7.46], [0.519, 3.999, 12.153], [12.733, 12.165, 13.146], [3.673, 2.637, 5.337], [10.051, 8.974, 0.37], [11.437, 2.716, 13.357], [9.59, 8.03, 7.967], [9.207, 4.835, 2.002], [5.196, 7.256, 8.303]]}}, "structure_relaxed_by_dft": {"cubic_cell_side_angstrom": 14.277, "positions_angstrom": {"Ga": [[9.375, 2.476, 0.766], [10.384, 11.162, 13.089], [0.169, 10.433, 11.601], [3.249, 1.168, 0.269], [6.199, 10.626, 6.518], [7.206, 8.476, 7.003], [7.45, 3.73, 3.856], [7.064, 12.441, 10.557], [8.202, 0.026, 9.249], [12.211, 4.973, 14.036], [2.521, 5.31, 13.392], [4.684, 13.641, 8.318], [10.449, 13.94, 8.318], [8.228, 8.519, 12.638], [9.931, 6.786, 5.476], [3.899, 3.328, 8.101], [5.893, 4.572, 13.62], [2.863, 13.866, 2.125], [12.58, 4.353, 7.389], [7.922, 4.056, 8.25], [11.247, 3.896, 3.333], [10.765, 2.453, 10.78], [13.136, 8.563, 5.433], [6.494, 13.634, 2.761]], "Ge": [[5.812, 5.134, 5.006], [11.688, 4.462, 9.672], [1.106, 10.74, 7.902], [7.04, 2.422, 14.158], [3.646, 11.475, 13.051], [13.465, 6.702, 7.014], [3.51, 7.724, 2.24], [4.25, 10.082, 2.446], [6.833, 12.543, 0.573], [3.724, 6.332, 4.35], [2.652, 11.615, 1.086], [9.565, 5.605, 9.179], [10.898, 4.55, 5.642], [0.14, 11.118, 0.759], [1.248, 12.94, 9.139], [14.1, 0.723, 9.503], [5.754, 12.698, 12.666], [5.733, 4.824, 7.487], [1.885, 12.265, 11.504], [12.758, 14.087, 1.58], [1.546, 6.061, 6.928], [11.206, 6.788, 12.696], [1.483, 2.014, 10.907], [4.447, 10.956, 4.755], [3.363, 7.686, 6.462], [2.543, 9.975, 5.937], [7.846, 12.365, 6.146], [12.895, 6.209, 10.91], [6.189, 8.669, 13.908], [2.493, 7.654, 14.189], [13.63, 7.827, 9.216]], "Sb": [[6.842, 10.142, 1.728], [13.938, 1.982, 7.122], [0.283, 2.747, 1.125], [4.054, 8.907, 12.379], [11.798, 14.26, 10.544], [5.159, 0.997, 12.725], [2.936, 3.696, 1.192], [1.749, 4.548, 4.708], [4.357, 13.556, 4.3], [4.016, 1.325, 9.993]], "Te": [[4.446, 5.032, 11.565], [12.345, 9.888, 10.157], [10.662, 1.344, 2.837], [8.055, 2.425, 10.441], [8.728, 12.669, 3.763], [2.441, 14.048, 7.062], [8.857, 10.464, 10.973], [6.078, 2.006, 2.362], [1.748, 4.516, 8.995], [7.413, 7.279, 4.653], [9.361, 13.092, 0.206], [11.715, 0.552, 6.203], [0.527, 0.815, 3.193], [8.923, 2.859, 6.01], [13.119, 10.953, 6.613], [5.858, 6.533, 1.162], [1.756, 8.74, 9.67], [1.085, 8.945, 3.969], [12.933, 11.654, 2.821], [8.772, 6.013, 11.768], [1.167, 0.237, 12.918], [6.73, 0.363, 7.012], [13.292, 5.154, 2.18], [11.086, 8.471, 3.893], [0.034, 8.669, 13.846], [5.127, 11.176, 9.013], [9.954, 11.503, 7.4], [0.12, 4.603, 12.373], [12.796, 12.305, 13.037], [3.612, 2.627, 5.493], [10.345, 8.757, 0.043], [11.394, 2.531, 13.405], [9.718, 7.935, 7.997], [9.094, 4.868, 2.029], [5.252, 7.265, 8.391]]}}, "run_times": ["melt and quench on a learned NEP in LAMMPS, and an anneal on PET-MAD-S 1.6, 6 runs (100 atoms): 699 to 1,047 s each on 4 vCPUs (Intel Xeon).", "r²SCAN+rVV10 relaxation in VASP, 6 runs (100 atoms): 381 to 751 s each on 16 vCPUs (AMD EPYC, Intel Xeon).", "r²SCAN response to a field in VASP, with no result, 2 runs: 67 to 87 s each on 16 vCPUs (AMD EPYC, Intel Xeon).", "r²SCAN+rVV10 elastic constants in VASP, 6 runs (100 atoms): 578 to 1,716 s each on 16 vCPUs (AMD EPYC, Intel Xeon).", "HSE06 levels in VASP, 4 runs (100 atoms): 145 to 227 s each on 16 vCPUs (AMD EPYC, Intel Xeon).", "r²SCAN optical spectrum in VASP, 4 runs (100 atoms): 346 to 514 s each on 16 vCPUs (AMD EPYC, Intel Xeon).", "r²SCAN response to a field in VASP, 2 runs (100 atoms): 1,538 to 3,408 s each on 16 vCPUs (AMD EPYC, Intel Xeon).", "r²SCAN+rVV10 force constants in VASP, 2 runs (100 atoms): 616 to 625 s each on 16 vCPUs (AMD EPYC)."]}